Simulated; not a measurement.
{"title": "First ligand exchange, on AlN(10-10), with one OH on each top Al and one H on each top N: SiH₃(NiPr₂) binds at O–H and loses NiPr₂ as HNiPr₂", "sort": "first ligand exchange", "process": "Steps of this sort occur in a precursor's half-cycle of atomic layer deposition. These molecules and this surface are one of many combinations that were calculated for comparison, and need not be a working process.", "equation": "O–H* + SiH₃(NiPr₂) → O–SiH₃* + HNiPr₂", "notation": "A star marks what is bound to the surface. NiPr₂ is diisopropylamido.", "surface": "AlN(10-10), with one OH on each top Al and one H on each top N", "molecules": ["SiH₃(NiPr₂), (diisopropylamino)silane (DIPAS)", "HNiPr₂, diisopropylamine"], "series": [{"series": "on several surfaces: SiH₃(NiPr₂) binds at X–H and loses NiPr₂ as HNiPr₂", "what_changes": "the surface", "here": "AlN(10-10), with one OH on each top Al and one H on each top N"}], "method": {"slab": "The slab was cut from the bulk crystal, with 4 bilayers and the same ending on its back. That and the lowest 2 bilayers are held. The best arrangements from annealing with the learned potential PET-MAD-S were at most 0.01 eV lower in DFT. The cell has r²SCAN+rVV10's own lattice constants. For this record DFT relaxed all but the 66 held atoms of the slab's 132 (Al₄₈N₄₈H₂₄O₁₂), in a periodic cell of 10.56 by 9.95 Å at 118° (0.93 nm²) that is 32.5 Å high.", "dft": "Plane-wave PAW DFT in our DFT code, with a cutoff of 540 eV (around which the plane waves fade out), the Γ point alone, Gaussian smearing of 0.01 eV and a dipole correction. Each gas is one molecule in a box, at the same cutoff. Structures were converged on r²SCAN+rVV10's own forces, to 0.03 eV/Å unless a doubt says otherwise, by our optimiser, in which a learned potential only chooses the next point. Each energy is then a single point with a search for lower electronic states, magnetic ones included. The values in HSE06-D3(BJ), rev-vdW-DF2, RPBE and ωB97M-V are such single points on r²SCAN+rVV10's structures, and not those methods' own minima or saddles. RPBE has no dispersion term, so can put a state that dispersion binds, as it does a large adsorbed molecule, far too high.", "search": "Paths were searched with the potential PET-MAD (PET-MAD-S 1.6, learned from r²SCAN without spin), with D3(BJ) added. From 3 choices of reacting atoms it relaxed 249 poses with the bonds half made, tried to climb from 34 of them to saddles, and drove the bonds from 20 other starts, and found 49 paths, repeats included. The choices were of these sorts: at an OH bonded to one Al, with that group's own hydrogen; at an OH bonded to one Al, with the proton of a neighbour, an OH bonded to one Al. A second learned potential made 161 further searches for saddles and relaxed 200 poses of the adsorbed gas. 9 of the lowest paths were then tried in DFT. The record gives one that runs downhill from the gas if there is one, and otherwise the lowest, preferring those without side reactions. Each saddle has a negative curvature in DFT, and was followed down on both sides. A lower path, or another reaction altogether, may exist. Any barrier between the gas and the path's start wasn't searched for in DFT.", "zero_point_terms": "They are harmonic, from the vibrations of 12 atoms at and around the reacting bonds, with all the others held. Each is for r²SCAN+rVV10's own states, and needn't suit a method whose value is between others. None is given for a value whose free molecule isn't wholly among those atoms. ", "warnings": "The optimiser's points go through the program's interface for dynamics, which can warn of a trajectory's energy whenever the search jumps to an unrelated structure. A real change of electronic state at a given structure shows against its single point, and is then listed as a doubt."}, "known_errors": ["This sort of step missed our check against measurements. Against 4 measured apparent activation energies, of silanes with silica's OH and of water with Al–CH₃, with zero-point terms added, r²SCAN+rVV10 was off by 0.27 eV on average (31% of their mean size), and too low in 2. On the same structures the error was 0.26 eV (30%) in HSE06-D3(BJ), 0.28 eV (33%) in rev-vdW-DF2, 0.48 eV (56%) in RPBE. Of 5 differences over 0.3 eV between those cases, r²SCAN+rVV10 had the right sign in 3, and was off by 0.45 eV (55%) on average. One reference was measured in supercritical CO₂, and one is our slope through two measured rates. No barrier of a metal precursor, or on a nitride, was checked. As a rough test of energies, one molecule's ligand exchanges in r²SCAN+rVV10 released this share of a whole cycle's measured heat, which includes the film's condensation: 72% for Al₂O₃.", "In 97 random steps of this kind, searched with one potential, a second search with twice the tries found a path more than 0.1 eV lower, or one with no barrier, in 16, where barriers averaged 0.9 eV. Three slower ones hadn't ended, and neither search can find a mechanism that wasn't among its routes.", "On our structures, mostly of non-metals, VASP's single points repeated 133 of r²SCAN+rVV10's barriers to 0.008 eV on average (1% of their mean size), and 159 reaction energies to 0.012 eV (1%). A finer k-mesh moved such values by under 0.01 eV on average (under 1%), and by 0.17 eV at most.", "Energies are electronic ones, extrapolated to no smearing, with no zero-point, thermal or entropy terms and no spin–orbit coupling. They hold for this slab and coverage, and the slab's size wasn't varied for this case."], "doubts": ["Some of these results are doubtful; see the notes after them."], "reacting_bonds": {"site_and_mechanism": "at an OH bonded to one Al, with that group's own hydrogen", "bonds_to_form": ["H98–N140", "Si133–O97"], "bonds_to_break": ["O97–H98"], "bonds_free_to_break_or_stay": ["Si133–N140"]}, "outcome": "Two saddles were found on the path.", "values": [{"quantity": "barrier", "definition": "The energy of saddle 2 less that of the adsorbed complex. It's the path's largest rise from a minimum to a later saddle. The path itself starts 0.24 eV above the latter, and no barrier between those two was calculated. In RPBE, another of the path's saddles or minima gives a larger value, which is the one given.", "eV": {"r²SCAN+rVV10": 0.64, "HSE06-D3(BJ)": 0.6, "rev-vdW-DF2": 0.68, "RPBE": 0.73, "ωB97M-V": 0.65}, "agreement": "The slab's 4 methods with dispersion span 0.08 eV, or 13% of r²SCAN+rVV10's value.", "zero_point_term_to_add_eV": {"r²SCAN+rVV10": 0.03}}, {"quantity": "saddle's energy from the gas", "definition": "The energy of saddle 2 less that of the reactants apart. It's negative where the saddle lies below the gas's level. In RPBE, another of the path's saddles or minima gives a larger value, which is the one given.", "eV": {"r²SCAN+rVV10": -0.03, "HSE06-D3(BJ)": -0.1, "rev-vdW-DF2": 0.11, "RPBE": 1.19, "ωB97M-V": -0.05}, "agreement": "The slab's 4 methods with dispersion disagree on the sign, and span 0.21 eV."}, {"quantity": "reverse barrier", "definition": "The energy of saddle 2 less that of the path's end. It's the largest such rise on the way back from the path's end. In RPBE, another of the path's saddles or minima gives a larger value, which is the one given.", "eV": {"r²SCAN+rVV10": 1.43, "HSE06-D3(BJ)": 1.4, "rev-vdW-DF2": 1.41, "RPBE": 1.4, "ωB97M-V": 1.43}, "agreement": "The slab's 4 methods with dispersion span 0.03 eV, or 2% of r²SCAN+rVV10's value.", "zero_point_term_to_add_eV": {"r²SCAN+rVV10": -0.01}}, {"quantity": "largest rise", "definition": "Each method's own largest rise from one state to a later one, between the reactants and the products, among the states that it calculated. In r²SCAN+rVV10 it's from the path's end to the products apart.", "eV": {"r²SCAN+rVV10": 0.65, "HSE06-D3(BJ)": 0.66, "rev-vdW-DF2": 0.68, "RPBE": 1.19, "ωB97M-V": 0.69}, "agreement": "The slab's 4 methods with dispersion span 0.04 eV, or 6% of r²SCAN+rVV10's value."}, {"quantity": "adsorption energy", "definition": "The energy of the adsorbed complex less that of the reactants apart. It's negative where the gas binds, before it reacts. Only places near the reacting sites were searched.", "eV": {"r²SCAN+rVV10": -0.67, "HSE06-D3(BJ)": -0.7, "rev-vdW-DF2": -0.56, "RPBE": 0.46, "ωB97M-V": -0.7}, "agreement": "The slab's 4 methods with dispersion agree on the sign, and span 0.14 eV, or 21% of r²SCAN+rVV10's value. RPBE, without dispersion, has the opposite sign to r²SCAN+rVV10."}, {"quantity": "reaction energy", "definition": "The energy of the products apart less that of the reactants apart. It's negative where the step releases energy. The surface after was relaxed from this path's end, and may not be in its lowest form.", "eV": {"r²SCAN+rVV10": -0.8, "HSE06-D3(BJ)": -0.84, "rev-vdW-DF2": -0.72, "RPBE": -0.64, "ωB97M-V": -0.8}, "agreement": "The slab's 4 methods with dispersion agree on the sign, and span 0.12 eV, or 15% of r²SCAN+rVV10's value. RPBE, without dispersion, has the same sign as r²SCAN+rVV10."}, {"quantity": "reaction energy before anything leaves", "definition": "The energy of the path's end less that of the reactants apart.", "eV": {"r²SCAN+rVV10": -1.46, "HSE06-D3(BJ)": -1.5, "rev-vdW-DF2": -1.29, "RPBE": -0.22, "ωB97M-V": -1.49}, "agreement": "The slab's 4 methods with dispersion agree on the sign, and span 0.21 eV, or 14% of r²SCAN+rVV10's value. RPBE, without dispersion, has the same sign as r²SCAN+rVV10."}, {"quantity": "desorption energy of what leaves", "definition": "The energy of the products apart less that of the path's end. It includes the surface's relaxation afterwards, and no barrier to it was searched for.", "eV": {"r²SCAN+rVV10": 0.65, "HSE06-D3(BJ)": 0.66, "rev-vdW-DF2": 0.57, "RPBE": -0.42, "ωB97M-V": 0.69}, "agreement": "The slab's 4 methods with dispersion agree on the sign, and span 0.12 eV, or 18% of r²SCAN+rVV10's value. RPBE, without dispersion, has the opposite sign to r²SCAN+rVV10."}], "notes": ["A separate search over sites and conformers found no product of this equation alone that lies more than 0.05 eV below this path's.", "The first search's path had its top at -0.03 eV from the reactants apart in r²SCAN+rVV10, and a saddle at which none of the step's bonds was clearly changing. So the search was repeated from another seed. That gave a path whose saddles and end reach +0.10 eV, and whose last energy, with any further reactions, is -0.80 eV. It was less sound or not clearly better, so this record gives the first. The first's last energy is -0.80 eV.", "No rate is given, since the barrier or the vibrations that were calculated don't support one."], "states": {"about": "All of these are r²SCAN+rVV10's, unless a key names another method. An atom's number is its place in the cell, and a bonded neighbour is any atom within about 1.3 times the sum of the covalent radii, which at a saddle can be a mere contact. Energies count from the surface before the step, with any arriving gas far away. An imaginary wavenumber is from DFT's curvature along a direction that the optimiser's model gave, so its size is a lower limit. Stiff vibrations are the harmonic ones above 1300 cm⁻¹, of the atoms around the reacting bonds alone. A slab's gap and edges are those of the whole thin slab at its k-points, surface states and underside included, so they aren't the material's own. Where a molecule has no bound empty level, its LUMO is a state of its box. The dipole is the whole cell's, and is positive where its positive end is on top.", "in_order": [{"state": "the surface before the step", "is": "a minimum", "lengths_Å": {"O97–H98": 0.96}, "stiff_vibrations_per_cm": [3788], "bonded_neighbours_Å": {"O97": "H98 0.96, Al85 1.73", "H98": "O97 0.96"}, "bader_charges_e": {"O97": -1.45, "H98": 0.6}, "gap_eV": {"r²SCAN+rVV10": 5.09, "HSE06-D3(BJ)": 5.85}, "band_edges_from_the_vacuum_eV": {"r²SCAN+rVV10": {"highest_filled": -6.92, "lowest_empty": -1.84}, "HSE06-D3(BJ)": {"highest_filled": -7.52, "lowest_empty": -1.67}}, "dipole_e_Å": 0.0}, {"state": "the arriving gas", "is": "a molecule of SiC₆H₁₇N", "lengths_Å": {"Si133–N140": 1.72}, "stiff_vibrations_per_cm": [1375, 1408, 2146, 2210, 2216, 3000, 3030], "bonded_neighbours_Å": {"Si133": "H135 1.48, H136 1.48, H134 1.49, N140 1.72", "N140": "C138 1.47, C141 1.47, Si133 1.72"}, "bader_charges_e": {"Si133": 2.9, "N140": -1.54}, "homo_lumo_gap_eV": {"r²SCAN+rVV10": 4.97, "HSE06-D3(BJ)": 5.33}}, {"state": "the adsorbed complex", "is": "a minimum off the path, the lowest that was found with the gas whole, which may lie at another site", "energy_eV": -0.67, "lengths_Å": {"Si133–N140": 1.74, "N140–H98": 2.01, "Si133–H98": 2.69}, "bonded_neighbours_Å": {"H98": "O97 0.97", "Si133": "H136 1.48, H135 1.48, H134 1.49, N140 1.74", "N140": "C138 1.48, C141 1.49, Si133 1.74"}, "bader_charges_e": {"H98": 0.61, "Si133": 2.89, "N140": -1.51, "sum over the atoms from the gas": 0.03}, "gap_eV": {"r²SCAN+rVV10": 3.95, "HSE06-D3(BJ)": 4.78}, "dipole_e_Å": 0.14}, {"state": "the path's start", "is": "a minimum", "energy_eV": -0.42, "lengths_Å": {"H98–N140": 1.89, "Si133–O97": 3.03, "O97–H98": 0.98, "Si133–N140": 1.78}, "other_bonds_since_the_reactants": "O101–Si133 formed"}, {"state": "saddle 1", "is": "a saddle", "energy_eV": -0.1, "lengths_Å": {"H98–N140": 1.07, "Si133–O97": 2.51, "O97–H98": 1.6, "Si133–N140": 1.97}, "angles_deg": {"O97–H98–N140": 146, "Si133–N140–H98": 86, "H98–O97–Si133": 59, "N140–Si133–O97": 69}, "imaginary_wavenumber_per_cm": 112, "bonded_neighbours_Å": {"O97": "Al85 1.69", "H98": "N140 1.07", "Si133": "H136 1.48, H135 1.49, H134 1.50, O101 1.96, N140 1.97", "N140": "H98 1.07, C141 1.49, C138 1.50, Si133 1.97"}, "bader_charges_e": {"O97": -1.56, "H98": 0.5, "Si133": 2.93, "N140": -1.3}, "gap_eV": {"r²SCAN+rVV10": 4.12, "HSE06-D3(BJ)": 4.95}, "dipole_e_Å": 0.34, "other_bonds_since_the_reactants": "O101–Si133 formed"}, {"state": "intermediate 1", "is": "a minimum", "energy_eV": -0.53, "lengths_Å": {"H98–N140": 1.02, "Si133–O97": 1.76, "O97–H98": 2.2, "Si133–N140": 2.04}, "other_bonds_since_the_reactants": "O101–Si133 formed"}, {"state": "saddle 2", "is": "a saddle", "energy_eV": -0.03, "lengths_Å": {"H98–N140": 1.01, "Si133–O97": 1.7, "O97–H98": 2.69, "Si133–N140": 3.0}, "angles_deg": {"O97–H98–N140": 98, "Si133–N140–H98": 95, "H98–O97–Si133": 93, "N140–Si133–O97": 74}, "imaginary_wavenumber_per_cm": 81, "bonded_neighbours_Å": {"O97": "Si133 1.70, Al85 1.73", "H98": "N140 1.01", "Si133": "H134 1.50, H136 1.54, H135 1.55, O97 1.70, O101 1.99", "N140": "H98 1.01, C141 1.47, C138 1.48"}, "bader_charges_e": {"O97": -1.69, "H98": 0.34, "Si133": 3.0, "N140": -1.03}, "gap_eV": {"r²SCAN+rVV10": 3.27, "HSE06-D3(BJ)": 4.07}, "dipole_e_Å": -0.1, "other_bonds_since_the_reactants": "O101–Si133 formed"}, {"state": "the path's end", "is": "a minimum", "energy_eV": -1.46, "lengths_Å": {"H98–N140": 1.02, "Si133–O97": 1.61, "O97–H98": 5.18, "Si133–N140": 5.09}, "bonded_neighbours_Å": {"O97": "Si133 1.61, Al85 1.71", "H98": "N140 1.02", "Si133": "H135 1.48, H134 1.49, H136 1.50, O97 1.61", "N140": "H98 1.02, C138 1.49, C141 1.49"}, "bader_charges_e": {"O97": -1.7, "H98": 0.35, "Si133": 2.97, "N140": -1.05}, "gap_eV": {"r²SCAN+rVV10": 4.52, "HSE06-D3(BJ)": 5.42}, "dipole_e_Å": 0.22}, {"state": "the surface after the step", "is": "a minimum", "lengths_Å": {"Si133–O97": 1.62}, "stiff_vibrations_per_cm": [2156, 2182, 2234], "bonded_neighbours_Å": {"O97": "Si133 1.62, Al85 1.72", "Si133": "H135 1.48, H136 1.49, H134 1.49, O97 1.62"}, "bader_charges_e": {"O97": -1.71, "Si133": 2.96}, "gap_eV": {"r²SCAN+rVV10": 5.09, "HSE06-D3(BJ)": 5.86}, "band_edges_from_the_vacuum_eV": {"r²SCAN+rVV10": {"highest_filled": -7.08, "lowest_empty": -1.99}, "HSE06-D3(BJ)": {"highest_filled": -7.66, "lowest_empty": -1.8}}, "dipole_e_Å": -0.08}, {"state": "the leaving gas", "is": "a molecule of C₆H₁₅N", "lengths_Å": {"H98–N140": 1.02}, "stiff_vibrations_per_cm": [1309, 1338, 1346, 1493, 2902, 3013, 3468], "bonded_neighbours_Å": {"H98": "N140 1.02", "N140": "H98 1.02, C138 1.46, C141 1.46"}, "bader_charges_e": {"H98": 0.33, "N140": -1.04}, "homo_lumo_gap_eV": {"r²SCAN+rVV10": 5.03, "HSE06-D3(BJ)": 5.46}}]}, "structures": {"about": "Positions in Å of the reacting groups and the atoms that hold them, with the vacuum along +z. The slab is periodic in its plane, so two bonded atoms may be printed a cell apart. The minima and saddles are r²SCAN+rVV10's.", "the path's start": "Al85 -2.18 7.27 17.21; O97 -2.24 6.51 18.77; H98 -2.20 6.96 19.64; O101 1.18 8.41 18.81; Si133 -0.41 8.27 20.42; H134 0.41 9.28 21.15; H135 -1.08 8.89 19.24; H136 0.19 6.92 20.44; C137 -0.79 7.18 23.37; C138 -1.97 6.99 22.41; C139 -2.09 5.54 21.96; N140 -1.93 7.91 21.26; C141 -2.96 8.96 21.25; C142 -4.37 8.39 21.09; C143 -2.88 9.91 22.45; H144 0.15 6.90 22.89; H145 -0.71 8.22 23.69; H146 -0.91 6.56 24.26; H147 -2.88 7.23 22.98; H148 -1.23 5.25 21.35; H149 -2.99 5.38 21.38; H150 -2.12 4.87 22.83; H151 -2.76 9.57 20.36; H152 -4.64 7.73 21.92; H153 -4.45 7.81 20.17; H154 -5.10 9.19 21.06; H155 -1.88 10.34 22.54; H156 -3.60 10.72 22.35; H157 -3.11 9.38 23.39", "saddle 1": "Al85 -2.14 7.25 17.23; O97 -1.93 6.63 18.79; H98 -2.32 7.05 20.28; O101 1.00 8.35 18.82; Si133 -0.40 8.06 20.17; H134 0.30 8.91 21.18; H135 -1.19 9.01 19.35; H136 0.14 6.69 20.34; C137 -0.77 6.96 23.21; C138 -1.99 6.71 22.33; C139 -2.06 5.26 21.87; N140 -2.05 7.62 21.14; C141 -3.04 8.73 21.25; C142 -4.47 8.20 21.28; C143 -2.73 9.67 22.40; H144 0.15 6.68 22.69; H145 -0.69 8.00 23.50; H146 -0.84 6.35 24.11; H147 -2.88 6.91 22.93; H148 -1.23 5.02 21.21; H149 -2.99 5.07 21.32; H150 -2.03 4.59 22.73; H151 -2.93 9.29 20.32; H152 -4.70 7.67 22.21; H153 -4.66 7.52 20.45; H154 -5.17 9.04 21.22; H155 -1.71 10.05 22.34; H156 -3.41 10.52 22.36; H157 -2.87 9.18 23.37", "saddle 2": "Al85 -2.14 7.29 17.18; O97 -1.83 6.74 18.79; H98 -3.76 6.88 20.66; O101 0.87 8.22 18.78; Si133 -0.70 7.53 19.78; H134 -0.48 7.94 21.20; H135 -1.28 8.90 19.37; H136 0.13 6.24 19.89; C137 -2.03 6.59 23.39; C138 -3.35 6.60 22.63; C139 -3.77 5.18 22.28; N140 -3.24 7.37 21.37; C141 -3.75 8.75 21.38; C142 -5.26 8.85 21.61; C143 -2.98 9.64 22.35; H144 -1.26 6.09 22.78; H145 -1.68 7.59 23.61; H146 -2.14 6.04 24.33; H147 -4.12 7.03 23.28; H148 -3.04 4.74 21.59; H149 -4.75 5.15 21.80; H150 -3.81 4.55 23.17; H151 -3.54 9.13 20.37; H152 -5.54 8.53 22.61; H153 -5.80 8.23 20.89; H154 -5.59 9.89 21.49; H155 -1.91 9.58 22.17; H156 -3.30 10.68 22.23; H157 -3.19 9.36 23.39", "the path's end": "Al85 -2.13 7.30 17.18; O97 -1.82 6.88 18.82; H98 -7.79 5.49 20.78; O101 0.96 8.25 18.80; Si133 -1.18 6.68 20.28; H134 -2.12 5.88 21.12; H135 -0.92 7.96 21.00; H136 0.09 5.89 20.21; C137 -5.02 4.34 22.02; C138 -6.40 4.97 22.16; C139 -7.44 3.91 22.49; N140 -6.79 5.65 20.90; C141 -6.64 7.13 20.86; C142 -7.61 7.85 21.78; C143 -5.20 7.58 21.10; H144 -5.04 3.56 21.25; H145 -4.26 5.07 21.72; H146 -4.71 3.89 22.96; H147 -6.37 5.70 22.98; H148 -7.54 3.21 21.66; H149 -8.42 4.37 22.67; H150 -7.16 3.35 23.37; H151 -6.91 7.41 19.83; H152 -7.39 7.65 22.83; H153 -8.64 7.55 21.58; H154 -7.54 8.93 21.63; H155 -4.50 7.09 20.42; H156 -5.13 8.66 20.94; H157 -4.89 7.38 22.12"}, "notes_on_the_results": {"doubts": ["At saddle 2 none of the step's own bonds is clearly forming or breaking: each is either well beyond a bond's length or little changed by the unstable mode, in which H136 moves most. So it's either a very loose saddle or that of another motion on the way, such as a group's turning. Values that rest on it are this path's, and a better path may lie lower."]}, "run_times": ["search for the step's paths with the learned potential PET-MAD and D3(BJ), 2 runs (157 atoms): 5,777 to 6,951 s each on 16 vCPUs (AMD EPYC).", "first guesses at the step's saddles with the learned potential PET-MAD and D3(BJ), 2 runs (157 atoms): 443 to 682 s each on 16 vCPUs (AMD EPYC, Intel Xeon).", "searches for saddles and their ends with a learned potential, and not DFT, 6 runs (157 atoms): 32 to 166 s each on one shared H100.", "turning groups about their bonds, with no energies, 2 runs: 3 s each on 4 vCPUs (AMD EPYC, Intel Xeon).", "relaxations with a learned potential, and not DFT, 3 runs (135 to 157 atoms): 24 to 44 s each on one shared H100.", "checks of the proposed structures with the learned potential PET-MAD and D3(BJ), 3 runs (157 atoms): 80 to 217 s each on 8 vCPUs (AMD EPYC, Intel Xeon).", "r²SCAN+rVV10 relaxation in our DFT code, with the learned potential PET-MAD choosing the steps, 15 runs (132 to 157 atoms): 37 to 148 s each on 16 vCPUs (AMD EPYC, Intel Xeon).", "r²SCAN+rVV10 single point in our DFT code, with a search for lower electronic states, 23 runs (132 to 157 atoms): 38 to 220 s each on 16 vCPUs (AMD EPYC, Intel Xeon).", "r²SCAN+rVV10 relaxation of a molecule in our DFT code, with the learned potential PET-MAD choosing the steps, 4 runs (22 to 25 atoms): 28 to 45 s each on 8 vCPUs (AMD EPYC).", "r²SCAN+rVV10 single point of a molecule in our DFT code, with a search for lower electronic states, 4 runs (22 to 25 atoms): 30 to 61 s each on 8 vCPUs (AMD EPYC, Intel Xeon).", "r²SCAN+rVV10 search for saddles and their ends in our DFT code, with the learned potential PET-MAD choosing the steps, 3 runs (157 atoms): 1,484 to 3,047 s each on 16 vCPUs (AMD EPYC, Intel Xeon).", "search for the lowest product with the learned potential PET-MAD and D3(BJ) (157 atoms): 883 s on 16 vCPUs (AMD EPYC).", "rev-vdW-DF2 single point of a molecule in our DFT code, with a search for lower electronic states, 3 runs (22 to 25 atoms): 20 to 49 s each on 8 vCPUs (AMD EPYC, Intel Xeon).", "RPBE single point of a molecule in our DFT code, with a search for lower electronic states, 3 runs (22 to 25 atoms): 12 to 41 s each on 8 vCPUs (AMD EPYC, Intel Xeon).", "HSE06-D3(BJ) single point of a molecule in our DFT code, with a search for lower electronic states (25 atoms): 13 s on one H200.", "ωB97M-V single point of a molecule in our DFT code, with a search for lower electronic states (25 atoms): 18 s on one H200.", "HSE06-D3(BJ) single point of a molecule in our DFT code, with a search for lower electronic states (22 atoms): 10 s on one H100.", "ωB97M-V single point of a molecule in our DFT code, with a search for lower electronic states (22 atoms): 15 s on one H100.", "rev-vdW-DF2 single point in our DFT code, with a search for lower electronic states (132 atoms): 45 s on 16 vCPUs (AMD EPYC).", "RPBE single point in our DFT code, with a search for lower electronic states (132 atoms): 27 s on 16 vCPUs (AMD EPYC).", "HSE06-D3(BJ) single point in our DFT code, with a search for lower electronic states (132 atoms): 13 s on one H200.", "ωB97M-V single point in our DFT code, with a search for lower electronic states (132 atoms): 22 s on one H200.", "rev-vdW-DF2 single points on 5 structures in our DFT code, with a search for lower electronic states (157 atoms): 201 s on 16 vCPUs (AMD EPYC).", "RPBE single points on 5 structures in our DFT code, with a search for lower electronic states (157 atoms): 161 s on 16 vCPUs (Intel Xeon).", "HSE06-D3(BJ) single points on 5 structures in our DFT code, with a search for lower electronic states (157 atoms): 67 s on one H100.", "ωB97M-V single points on 5 structures in our DFT code, with a search for lower electronic states (157 atoms): 128 s on one H100.", "r²SCAN+rVV10 force constants by finite differences in our DFT code, 10 runs (132 to 157 atoms): 187 to 1,405 s each on 16 vCPUs (AMD EPYC, Intel Xeon).", "r²SCAN+rVV10 force constants by finite differences in our DFT code, 3 runs (22 to 25 atoms): 144 to 403 s each on 8 vCPUs (AMD EPYC, Intel Xeon).", "HSE06-D3(BJ) single point of a molecule in our DFT code, with a search for lower electronic states (22 atoms): 103 s on 16 vCPUs (Intel Xeon).", "ωB97M-V single point of a molecule in our DFT code, with a search for lower electronic states (22 atoms): 77 s on 16 vCPUs (Intel Xeon).", "rev-vdW-DF2 single points on 4 structures in our DFT code, with a search for lower electronic states (157 atoms): 900 s on 16 vCPUs (Intel Xeon).", "RPBE single points on 4 structures in our DFT code, with a search for lower electronic states (157 atoms): 144 s on 16 vCPUs (Intel Xeon).", "HSE06-D3(BJ) single points on 4 structures in our DFT code, with a search for lower electronic states (157 atoms): 50 s on one H100.", "ωB97M-V single points on 4 structures in our DFT code, with a search for lower electronic states (157 atoms): 113 s on one H100."]}